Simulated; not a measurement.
{"material": "YIr₂ on CdS(0001)", "family": "metallic compounds on III–V and II–VI semiconductors", "design": {"semiconductor": "CdS", "face": "(0001)", "contact": "YIr2"}, "name": "YIr₂ on CdS(0001)", "semiconductor": "CdS", "semiconductor_face": "(0001)", "contact": "YIr2", "contact_structure": "relaxed from COD 2310885", "contact_space_group": "Fd-3m", "spin": "none, so any magnetic order is left out", "terminating_element": null, "segregated_element": null, "method": "Periodic cells of alternating semiconductor and contact, each with two interfaces and its own orientation of the contact, which takes the strain. The learned potential PET-MAD chose each cell's endings and arrangement. Our DFT code then relaxed all but the semiconductor's middle in r²SCAN (PAW, 480 eV). A barrier joins r²SCAN's Fermi level to the bulk's HSE06 band edges through the electrostatic potential in that middle, with spin–orbit coupling in the valence edge. It is the named face's, and the interface energy is the mean of that face's and the opposite one's. The interface energy is against the bulk semiconductor and the strained contact, whose strain energy is the learned potential's, at the chemical potentials given, which are in the middle of any range that is left free, and against the pure element for any added atoms. That with no reservoir has each cell at the potentials that favour it least, of those that the two crystals allow. A relaxation has settled once its forces are under 0.12 eV/Å and the next step promises under 0.03 eV, or once they are under 0.35 eV/Å and two steps have gained under 0.03 eV.", "check_against_measurements": {"summary": "This method failed its comparison with measurements on such contacts. Against 47 published barriers of cleanly laid contacts on III–V crystals, nearly all pure metals and two on an antimony-covered face, it was 0.30 eV off (root mean square), and 0.19 eV too low on average. The difference between two contacts on one crystal was 0.22 eV off, which is worse than the 0.17 eV of predicting none, though the difference between two semiconductors under one metal did beat that. These compounds, the ordered alloys and interface energies are unchecked. So these values are this method's, and aren't known to be a real contact's.", "properties": {}}, "notes": ["on this polar face the barrier is rough, as the potential's slope in the semiconductor's middle is followed in a straight line to the face", "every interface is clean and at 0 K; the search lets the outer 3 to 4 Å of each crystal mix, which for a reactive metal can take up most or all of the contact, as that may be only 11 Å thick", "the search is short and can miss the lowest arrangement, and the barriers have no image lowering or band bending", "the k-mesh is shifted to leave out the zone's centre, so states at a band's very edge aren't sampled; a negative barrier means that the Fermi level lies in the band, and its size is rough", "VASP supplied the band edges' small steps from the k-mesh to the true extrema, and the spin–orbit shift", "the search could add or remove outer atoms, so the element that meets the contact needn't be the one that usually ends this face", "the comparison with measurements above has no II–VI crystal; in a separate one, electron barriers on ZnS, ZnTe and CdTe were nearly 0.4 eV too low"], "caution": "Some of these results are doubtful; see the notes after them.", "electron_barrier_eV": -0.72, "hole_barrier_eV": 2.88, "hse06_band_gap_eV": 2.16, "interface_energy_J_per_m2": -0.34, "interface_energy_with_no_reservoir_J_per_m2": 0.91, "values_are": "means over the cells", "cells_without_a_result": 0, "barrier_standard_error_eV": 0.14, "barrier_standard_error_is": "from the 0.14 eV by which such a contact's cells usually scatter", "chemical_potentials_against_the_elements_eV": {"Cd": -0.81, "S": -0.81, "Y": -1.33, "Ir": -0.66}, "cells": [{"contact_face": "(111)", "contact_strains_percent": [3.5, 3.5], "area_angstrom2": 105.4, "formula": "Cd49Ir51S57Y33", "electron_barrier_eV": -0.72, "hole_barrier_eV": 2.88, "interface_energy_J_per_m2": -0.34, "rough_electron_barrier_at_the_opposite_face_eV": 0.0, "depth_of_the_deepest_atom_whose_bonding_differs_from_the_bulks_angstrom": 4.4, "k_mesh": [4, 4, 1], "largest_force_eV_per_angstrom": 0.067, "relaxation_settled": true, "thickest_mixed_layer_angstrom": 3.9, "contact_atoms": 84, "contact_atoms_over_3.6_angstrom_from_the_semiconductors": 54, "structure_from_the_learned_potential": {"lattice_angstrom": [[-2.085, 10.835, 0.0], [-8.341, -7.223, 0.0], [2.288, 4.325, 40.073]], "species": ["Ir", "Ir", "Ir", "Ir", "Ir", "Ir", "Ir", "Ir", "Ir", "Ir", "Ir", "Ir", "S", "Y", "Y", "S", "Y", "Y", "Ir", "Ir", "Y", "Ir", "Y", "Y", "S", "S", "S", "S", "S", "Cd", "Cd", "Cd", "Cd", "Cd", "Cd", "Cd", "Y", "S", "S", "S", "S", "S", "S", "S", "Cd", "Cd", "Cd", "Cd", "Cd", "Cd", "Cd", "S", "S", "S", "S", "S", "S", "S", "Cd", "Cd", "Cd", "Cd", "Cd", "Cd", "Cd", "S", "S", "S", "S", "S", "S", "S", "Cd", "Cd", "Cd", "Cd", "Cd", "Cd", "Cd", "S", "S", "S", "S", "S", "S", "S", "Cd", "Cd", "Cd", "Cd", "Cd", "Cd", "Cd", "S", "S", "S", "S", "S", "S", "S", "Cd", "Cd", "Cd", "Cd", "Cd", "Cd", "Cd", "Cd", "S", "S", "S", "S", "S", "S", "S", "Cd", "Cd", "Cd", "Cd", "Cd", "Cd", "Y", "Y", "S", "S", "S", "S", "S", "S", "S", "S", "Y", "Y", "Y", "Ir", "Ir", "Ir", "Ir", "Y", "Y", "Y", "Y", "Ir", "Ir", "Ir", "Ir", "Ir", "Ir", "Ir", "Ir", "Ir", "Ir", "Ir", "Ir", "Y", "Y", "Y", "Y", "Ir", "Ir", "Ir", "Ir", "Y", "Y", "Y", "Y", "Ir", "Ir", "Ir", "Ir", "Ir", "Ir", "Ir", "Ir", "Ir", "Ir", "Ir", "Ir", "Y", "Y", "Y", "Y", "Ir", "Ir", "Ir", "Ir", "Y", "Y", "Y", "Y"], "cartesian_positions_angstrom": [[-2.973, 0.18, -16.396], [-1.355, 4.686, -16.364], [-6.982, -3.408, -16.346], [-3.55, 2.884, -16.37], [-2.217, 10.06, -16.286], [-7.469, -0.759, -16.316], [-4.435, 8.28, -16.28], [-5.478, 0.996, -16.329], [-8.484, 4.63, -16.192], [-6.526, 6.601, -16.187], [-3.985, 5.582, -16.167], [-8.034, 2.016, -16.151], [-8.742, -4.207, -14.863], [-6.032, 3.936, -14.608], [-4.464, -1.531, -14.598], [-8.963, -1.153, -14.463], [-2.374, 8.037, -14.226], [-1.358, 0.584, -14.183], [-4.085, 1.512, -14.204], [-4.963, 6.769, -13.977], [-2.687, 4.231, -13.883], [-8.93, 3.298, -13.864], [-6.302, -4.588, -13.764], [-7.063, 0.701, -13.701], [-2.434, -1.844, -12.723], [-6.125, -1.706, -12.414], [-5.257, 2.401, -12.395], [-9.114, 1.483, -12.087], [-6.266, 6.039, -12.061], [-2.988, 1.061, -11.559], [-7.447, 3.69, -11.487], [-3.621, 6.059, -11.498], [-8.205, -6.301, -11.475], [-9.009, -1.003, -11.324], [-7.542, -3.538, -11.033], [-1.98, 3.642, -10.919], [-4.155, -2.449, -10.729], [-4.098, -0.073, -9.209], [-6.366, 3.548, -9.076], [-4.232, 7.248, -9.077], [-8.295, -7.168, -8.982], [-8.372, -0.044, -8.918], [-6.057, -3.499, -8.847], [-2.136, 3.561, -8.431], [-4.342, 2.335, -8.063], [-8.39, 2.365, -8.042], [-2.002, -1.106, -8.031], [-6.166, 5.828, -8.01], [-2.104, 6.074, -7.994], [-6.284, -1.079, -7.999], [-8.244, -4.85, -7.987], [-8.341, -4.816, -5.5], [-2.085, 6.019, -5.5], [-6.256, -1.204, -5.5], [-8.341, 2.408, -5.5], [-2.085, -1.204, -5.5], [-4.17, 2.408, -5.5], [-6.256, 6.019, -5.5], [-6.256, -3.612, -4.666], [-8.341, 0.0, -4.666], [-4.17, 0.0, -4.666], [-6.256, 3.612, -4.666], [0.0, 0.0, -4.666], [-2.085, 3.612, -4.666], [-4.17, 7.223, -4.666], [-6.256, -3.612, -2.112], [-8.341, 0.0, -2.112], [-4.17, 0.0, -2.112], [-6.256, 3.612, -2.112], [0.0, 0.0, -2.112], [-2.085, 3.612, -2.112], [-4.17, 7.223, -2.112], [-8.341, -4.816, -1.277], [-2.085, 6.019, -1.277], [-6.256, -1.204, -1.277], [-8.341, 2.408, -1.277], [-2.085, -1.204, -1.277], [-4.17, 2.408, -1.277], [-6.256, 6.019, -1.277], [-8.341, -4.816, 1.277], [-2.085, 6.019, 1.277], [-6.256, -1.204, 1.277], [-8.341, 2.408, 1.277], [-2.085, -1.204, 1.277], [-4.17, 2.408, 1.277], [-6.256, 6.019, 1.277], [-6.256, -3.612, 2.112], [-8.341, 0.0, 2.112], [-4.17, 0.0, 2.112], [-6.256, 3.612, 2.112], [0.0, 0.0, 2.112], [-2.085, 3.612, 2.112], [-4.17, 7.223, 2.112], [-6.256, -3.612, 4.666], [-8.341, 0.0, 4.666], [-4.17, 0.0, 4.666], [-6.256, 3.612, 4.666], [0.0, 0.0, 4.666], [-2.085, 3.612, 4.666], [-4.17, 7.223, 4.666], [-8.341, -4.816, 5.5], [-2.085, 6.019, 5.5], [-6.256, -1.204, 5.5], [-8.341, 2.408, 5.5], [-2.085, -1.204, 5.5], [-4.17, 2.408, 5.5], [-6.256, 6.019, 5.5], [-8.259, -7.213, 7.81], [-8.372, -4.672, 8.058], [-6.478, 5.85, 8.066], [-4.214, 2.443, 8.088], [-2.233, 6.187, 8.078], [-6.196, -1.05, 8.12], [-8.238, 2.324, 8.078], [-2.096, -1.246, 8.173], [-6.081, -3.368, 8.964], [-2.346, 3.834, 8.938], [-8.358, -0.102, 9.016], [-4.501, 7.045, 8.89], [-4.144, 0.172, 9.232], [-6.252, 3.542, 9.263], [-2.765, 9.035, 10.759], [-8.265, -5.18, 10.684], [-1.958, 0.49, 11.191], [-1.431, 4.087, 11.341], [-9.055, 3.4, 11.248], [-9.107, 0.084, 11.476], [-4.985, 7.794, 11.449], [-6.366, -3.576, 11.554], [-5.292, 3.934, 11.627], [-4.998, 0.551, 11.68], [-3.097, 2.536, 12.75], [-6.809, -0.918, 12.839], [-7.55, 4.688, 12.982], [-0.337, 0.355, 13.059], [-1.45, 5.674, 13.106], [-4.677, -3.304, 13.154], [-5.97, 2.145, 13.257], [-3.161, -0.871, 13.398], [-4.26, 5.958, 13.364], [-9.007, 1.581, 13.758], [-8.061, -3.909, 13.871], [-1.74, 1.429, 15.138], [-2.264, 4.202, 15.216], [-6.475, 0.635, 15.334], [-5.741, -2.091, 15.321], [-9.477, 4.295, 15.328], [-2.514, 6.985, 15.349], [-6.941, 3.26, 15.424], [-8.412, -1.257, 15.391], [-5.248, 7.826, 15.377], [-3.081, 9.647, 15.363], [-4.364, 2.39, 15.378], [-7.357, 6.138, 15.426], [-7.864, -3.893, 17.037], [-3.752, -0.256, 16.766], [-8.882, 1.512, 17.013], [-4.775, 5.084, 16.746], [-3.683, 8.138, 17.426], [-7.881, 4.623, 17.462], [-2.638, 2.669, 17.384], [-6.78, -0.969, 17.466], [-0.616, 0.304, 17.929], [-4.685, -3.278, 17.994], [-1.666, 5.696, 17.92], [-5.771, 2.111, 17.985], [-2.163, 8.413, 19.588], [-6.318, 4.79, 19.568], [-1.103, 3.011, 19.559], [-5.276, -0.582, 19.62], [-4.214, 6.6, 19.545], [-8.414, 3.046, 19.586], [-3.174, 1.183, 19.532], [-7.366, -2.364, 19.636], [-2.652, -1.494, 19.559], [-6.863, -5.169, 19.626], [-3.723, 3.919, 19.51], [-7.87, 0.269, 19.609], [-0.558, 0.296, 21.215], [-4.735, -3.295, 21.2], [-1.601, 5.735, 21.122], [-5.809, 2.072, 21.178], [-4.813, 5.118, 21.682], [-8.926, 1.567, 21.665], [-3.65, -0.336, 21.71], [-7.768, -3.92, 21.712], [-3.716, 8.104, 22.218], [-7.831, 4.502, 22.387], [-2.675, 2.701, 22.17], [-6.82, -0.918, 22.528]]}, "structure_relaxed_in_r2scan": {"lattice_angstrom": [[-2.085, 10.835, 0.0], [-8.341, -7.223, 0.0], [2.29, 4.416, 40.092]], "species": ["Ir", "Ir", "Ir", "Ir", "Ir", "Ir", "Ir", "Ir", "Ir", "Ir", "Ir", "Ir", "S", "Y", "Y", "S", "Y", "Y", "Ir", "Ir", "Y", "Ir", "Y", "Y", "S", "S", "S", "S", "S", "Cd", "Cd", "Cd", "Cd", "Cd", "Cd", "Cd", "Y", "S", "S", "S", "S", "S", "S", "S", "Cd", "Cd", "Cd", "Cd", "Cd", "Cd", "Cd", "S", "S", "S", "S", "S", "S", "S", "Cd", "Cd", "Cd", "Cd", "Cd", "Cd", "Cd", "S", "S", "S", "S", "S", "S", "S", "Cd", "Cd", "Cd", "Cd", "Cd", "Cd", "Cd", "S", "S", "S", "S", "S", "S", "S", "Cd", "Cd", "Cd", "Cd", "Cd", "Cd", "Cd", "S", "S", "S", "S", "S", "S", "S", "Cd", "Cd", "Cd", "Cd", "Cd", "Cd", "Cd", "Cd", "S", "S", "S", "S", "S", "S", "S", "Cd", "Cd", "Cd", "Cd", "Cd", "Cd", "Y", "Y", "S", "S", "S", "S", "S", "S", "S", "S", "Y", "Y", "Y", "Ir", "Ir", "Ir", "Ir", "Y", "Y", "Y", "Y", "Ir", "Ir", "Ir", "Ir", "Ir", "Ir", "Ir", "Ir", "Ir", "Ir", "Ir", "Ir", "Y", "Y", "Y", "Y", "Ir", "Ir", "Ir", "Ir", "Y", "Y", "Y", "Y", "Ir", "Ir", "Ir", "Ir", "Ir", "Ir", "Ir", "Ir", "Ir", "Ir", "Ir", "Ir", "Y", "Y", "Y", "Y", "Ir", "Ir", "Ir", "Ir", "Y", "Y", "Y", "Y"], "cartesian_positions_angstrom": [[-2.904, 0.1, -16.383], [-1.399, 4.569, -16.448], [-7.017, -3.523, -16.438], [-3.527, 2.762, -16.453], [-2.224, 9.974, -16.219], [-7.529, -0.828, -16.417], [-4.406, 8.143, -16.279], [-5.464, 0.851, -16.406], [-8.504, 4.565, -16.297], [-6.543, 6.508, -16.28], [-4.041, 5.457, -16.32], [-7.983, 1.947, -16.273], [-8.676, -4.066, -14.706], [-6.0, 3.697, -14.781], [-4.227, -1.591, -14.516], [-9.209, -1.019, -14.634], [-2.628, 8.128, -13.991], [-1.269, 0.731, -14.211], [-4.054, 1.484, -14.273], [-5.053, 6.429, -14.051], [-2.711, 4.233, -13.933], [-8.88, 3.229, -14.006], [-6.175, -4.663, -13.85], [-7.121, 0.569, -13.801], [-2.347, -1.222, -12.397], [-6.089, -1.801, -12.548], [-5.334, 2.173, -12.446], [-9.068, 1.46, -12.097], [-6.26, 6.068, -12.003], [-2.966, 1.313, -11.625], [-7.298, 3.627, -11.617], [-3.651, 6.083, -11.58], [-7.963, -6.343, -11.534], [-9.034, -0.982, -11.268], [-7.62, -3.512, -11.146], [-2.054, 3.766, -10.854], [-4.142, -2.396, -10.768], [-4.129, -0.053, -9.153], [-6.368, 3.573, -9.067], [-4.232, 7.285, -9.064], [-8.312, -7.137, -9.008], [-8.376, 0.003, -8.854], [-6.079, -3.479, -8.894], [-2.144, 3.607, -8.336], [-4.339, 2.352, -8.095], [-8.405, 2.417, -8.065], [-2.018, -1.097, -8.056], [-6.19, 5.884, -8.046], [-2.121, 6.119, -8.009], [-6.276, -1.079, -8.015], [-8.246, -4.806, -8.033], [-8.341, -4.816, -5.5], [-2.085, 6.019, -5.5], [-6.256, -1.204, -5.5], [-8.341, 2.408, -5.5], [-2.085, -1.204, -5.5], [-4.17, 2.408, -5.5], [-6.256, 6.019, -5.5], [-6.256, -3.612, -4.666], [-8.341, 0.0, -4.666], [-4.17, 0.0, -4.666], [-6.256, 3.612, -4.666], [0.0, 0.0, -4.666], [-2.085, 3.612, -4.666], [-4.17, 7.223, -4.666], [-6.256, -3.612, -2.112], [-8.341, 0.0, -2.112], [-4.17, 0.0, -2.112], [-6.256, 3.612, -2.112], [0.0, 0.0, -2.112], [-2.085, 3.612, -2.112], [-4.17, 7.223, -2.112], [-8.341, -4.816, -1.277], [-2.085, 6.019, -1.277], [-6.256, -1.204, -1.277], [-8.341, 2.408, -1.277], [-2.085, -1.204, -1.277], [-4.17, 2.408, -1.277], [-6.256, 6.019, -1.277], [-8.341, -4.816, 1.277], [-2.085, 6.019, 1.277], [-6.256, -1.204, 1.277], [-8.341, 2.408, 1.277], [-2.085, -1.204, 1.277], [-4.17, 2.408, 1.277], [-6.256, 6.019, 1.277], [-6.256, -3.612, 2.112], [-8.341, 0.0, 2.112], [-4.17, 0.0, 2.112], [-6.256, 3.612, 2.112], [0.0, 0.0, 2.112], [-2.085, 3.612, 2.112], [-4.17, 7.223, 2.112], [-6.256, -3.612, 4.666], [-8.341, 0.0, 4.666], [-4.17, 0.0, 4.666], [-6.256, 3.612, 4.666], [0.0, 0.0, 4.666], [-2.085, 3.612, 4.666], [-4.17, 7.223, 4.666], [-8.341, -4.816, 5.5], [-2.085, 6.019, 5.5], [-6.256, -1.204, 5.5], [-8.341, 2.408, 5.5], [-2.085, -1.204, 5.5], [-4.17, 2.408, 5.5], [-6.256, 6.019, 5.5], [-8.237, -7.179, 7.924], [-8.354, -4.607, 8.056], [-6.49, 5.831, 8.053], [-4.185, 2.469, 8.082], [-2.235, 6.231, 8.062], [-6.165, -1.038, 8.107], [-8.208, 2.315, 8.068], [-2.105, -1.244, 8.139], [-6.076, -3.362, 8.956], [-2.308, 3.878, 8.933], [-8.34, -0.101, 9.01], [-4.531, 7.058, 8.908], [-4.11, 0.184, 9.247], [-6.237, 3.531, 9.271], [-2.724, 9.035, 10.718], [-8.315, -5.128, 10.677], [-1.944, 0.467, 11.152], [-1.507, 4.11, 11.394], [-9.086, 3.464, 11.203], [-9.066, 0.096, 11.486], [-4.96, 7.763, 11.455], [-6.392, -3.537, 11.568], [-5.319, 3.938, 11.664], [-4.993, 0.578, 11.712], [-3.13, 2.489, 12.766], [-6.78, -0.926, 12.891], [-7.582, 4.707, 12.986], [-0.336, 0.361, 13.058], [-1.444, 5.717, 13.129], [-4.668, -3.294, 13.164], [-5.972, 2.148, 13.284], [-3.109, -0.914, 13.336], [-4.255, 5.946, 13.358], [-9.03, 1.595, 13.765], [-8.105, -3.893, 13.887], [-1.73, 1.451, 15.16], [-2.261, 4.203, 15.231], [-6.485, 0.625, 15.357], [-5.742, -2.111, 15.327], [-9.484, 4.289, 15.354], [-2.518, 6.98, 15.363], [-6.954, 3.271, 15.43], [-8.407, -1.283, 15.408], [-5.25, 7.837, 15.358], [-3.11, 9.652, 15.336], [-4.373, 2.39, 15.385], [-7.348, 6.127, 15.413], [-7.874, -3.901, 17.073], [-3.76, -0.266, 16.745], [-8.886, 1.502, 17.021], [-4.787, 5.088, 16.77], [-3.703, 8.13, 17.414], [-7.92, 4.64, 17.456], [-2.617, 2.676, 17.389], [-6.782, -1.002, 17.462], [-0.623, 0.312, 17.909], [-4.692, -3.275, 17.984], [-1.667, 5.68, 17.912], [-5.773, 2.108, 17.977], [-2.16, 8.402, 19.545], [-6.327, 4.793, 19.56], [-1.097, 3.01, 19.594], [-5.263, -0.594, 19.582], [-4.215, 6.591, 19.495], [-8.393, 3.053, 19.57], [-3.18, 1.185, 19.507], [-7.358, -2.379, 19.651], [-2.649, -1.477, 19.511], [-6.815, -5.157, 19.652], [-3.702, 3.912, 19.508], [-7.84, 0.272, 19.574], [-0.531, 0.285, 21.17], [-4.742, -3.334, 21.208], [-1.59, 5.704, 21.115], [-5.829, 2.087, 21.16], [-4.762, 5.091, 21.635], [-8.918, 1.516, 21.588], [-3.647, -0.308, 21.659], [-7.785, -3.952, 21.727], [-3.706, 8.11, 22.108], [-7.857, 4.482, 22.527], [-2.676, 2.674, 22.216], [-6.808, -0.918, 22.48]]}}], "notes_on_the_results": {"notes": ["in cell 1 the two interfaces together are rich in the semiconductor's anions, as the search could choose among a face's endings and add atoms; a real contact with fewer to draw on could have another barrier", "at electron barriers under 0.18 eV the Fermi level is inside r²SCAN's own conduction band, whose electrons may hold the barrier up", "in its cell the two crystals have mixed, so the interface isn't abrupt: the barrier there is that of the mixed layer found, and not of the contact's own crystal and face, and the interface energy includes the heat of that reaction, as far as this thin cell and short search let it go", "the search could add or remove atoms at the chemical potentials given, as if from a reservoir, and the interface energy includes what that gained; had the two crystals been their only source, with pure elements left over, the same cells would give 0.91 J/m², or less if those elements reacted in turn", "the calculated gap is 0.2 to 0.4 eV narrower than the measured one"]}, "run_times": ["structure search with the learned potential PET-MAD (190 atoms): 1,293 s on 16 vCPUs (AMD EPYC).", "r²SCAN relaxation in our DFT code (190 atoms): 854 s on 16 vCPUs (AMD EPYC).", "r²SCAN single point in our DFT code (190 atoms): 1,006 s on 60 vCPUs (AMD EPYC)."]}